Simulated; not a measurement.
{"formula": "Na3PS4", "space_group": "P-42_1c", "property": "the optical frequencies, with the atoms that move in each", "method": {"name": "lattice dynamics at Γ, starting from the crystal as relaxed in MS2", "program": "VASP 6.6.1", "run_in": "MS2", "as_run": ["VASP calculated the vibrations at Γ from displacements in MS2, for the relaxed crystal."], "in_general": "The harmonic frequencies at the zone centre of the primitive cell are calculated in the ground state's own method and magnetic order, for a metal or an insulator. They leave out the longitudinal shift, anharmonicity and the rest of the zone, so they can't show that a crystal is stable. Against 15 or more crystals' measurements, r²SCAN's and HSE06's highest frequency was typically 2 or 3% off, more if soft. Our DFT code gives the force constants, or VASP the forces on displaced atoms, from which our own scripts take them. The scripts impose the crystal's symmetry and the acoustic sum rule, and find the modes."}, "notes": ["VASP calculated the vibrations at Γ from displacements in MS2, for the relaxed crystal."], "values": {"lowest_optical_vibration_at_Γ_in_cm⁻¹": 28, "highest_vibration_at_Γ_without_the_longitudinal_shift_in_cm⁻¹": 575}, "structure": {"cell": {"a": 6.918, "c": 7.063}, "sites": [["Na", "2a", 0, 0, 0], ["Na", "4d", 0, 0.5, 0.0835], ["P", "2b", 0, 0, 0.5], ["S", "8e", 0.152, 0.19, 0.3342]], "relaxed_in": "MS2", "starting_structure": "a measured one from the Crystallography Open Database"}, "notes_on_the_results": {"notes": ["Optical vibrations at Γ in cm⁻¹, each with the element that has the largest share of its kinetic energy: 28 (×2, 68% Na), 72 (91% Na), 75 (×2, 74% Na), 86 (83% Na), 97 (×2, 57% S), 98 (56% S), 118 (×2, 63% S), 125 (×2, 60% S), 127 (55% S), 143 (92% S), 151 (×2, 78% Na), 153 (90% Na), 155 (×2, 83% Na), 168 (53% Na), 174 (83% Na), 179 (80% Na), 201 (×2, 74% Na), 204 (×2, 75% Na), 211 (99% S), 212 (98% S), 228 (97% S), 228 (100% S), 271 (88% S), 272 (83% S), 283 (×2, 83% S), 284 (×2, 85% S), 415 (100% S), 416 (100% S), 542 (62% P), 544 (×2, 63% P), 572 (65% P), 575 (×2, 65% P). In a polar crystal these are the transverse frequencies.", "Each element's frequency in cm⁻¹, if one of its atoms moved in every primitive cell, all in step, with the other atoms held, as a root mean square over sites and directions: Na 145, P 460 and S 270. The root mean square of all the frequencies at Γ, with the three acoustic ones as zero, is 266 cm⁻¹."]}, "run_times": {"this_calculation": ["VASP, MS2 forces in one displaced cell for Γ phonons, 18 runs (16 atoms, 48 k-points): 88 s to 3.2 min each on 16 vCPUs, summing to 44 min."]}}